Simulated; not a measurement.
{"formula": "NbP4O12", "space_group": "C2/c", "property": "altermagnetism and spin splitting", "method": {"name": "r²SCAN", "program": "dft", "known_error": "Its classing of a given order agreed with a second analysis for all 137 antiferromagnets in our tests, so it is as sure as the calculated order and structure."}, "notes": ["These values belong to the calculated collinear order, which may well not be the real one, and another order would have others.", "The remaining notes are on the crystal's structure and ground state.", "r²SCAN can choose the wrong magnetic order, or give one to a crystal that really has none."], "caution": "The crystal's structure or ground state is in some doubt; see the notes after the results.", "structure": {"cell": {"a": 12.141, "b": 8.367, "c": 10.356, "beta": 121.42}, "sites": [["Nb", "4e", 0, 0.0547, 0.25], ["P", "8f", -0.0003, 0.2638, 0.973], ["P", "8f", 0.2009, 0.4844, 0.1871], ["O", "8f", 0.0282, 0.1244, 0.9058], ["O", "8f", 0.0248, 0.2328, 0.4018], ["O", "8f", 0.1131, 0.3616, 0.6602], ["O", "8f", 0.1179, 0.3846, 0.033], ["O", "8f", 0.1856, 0.0432, 0.3251], ["O", "8f", 0.2294, 0.4024, 0.3248]], "relaxed_in": "r²SCAN", "starting_structure": "a calculated one from the Materials Project"}, "values": {"is_altermagnet": false, "largest_spin_moment_within_a_sphere_μB": 0.47}, "ground_state": {"method": "r²SCAN", "program": "dft", "energy_above_hull_meV_per_atom": 16, "magnetic_order": "antiferromagnetic", "kind_of_order_is_decided_in_this_method": false}, "notes_on_the_results": {"notes": ["In the calculated order, spins are opposed in all of the Nb–Nb pairs at 5.26 Å and in all at 6.45 Å. The real crystal's pattern can be another.", "It isn't an altermagnet, since an inversion takes one spin's atoms to the other's, which makes the two spins' bands the same at every k-point. None of the orders that were searched is one.", "The remaining notes are on the crystal's structure and ground state.", "Learned potentials relaxed some other structures of this formula and put them higher, and DFT didn't calculate them, so one may still be lower.", "The magnetic order is undecided, since the lowest states are too close to rank with confidence.", "The gap depends on the order: in r²SCAN and on the same k-points, another state, with a net moment of 1.0 μB per formula unit, has a gap that is 0.20 eV narrower.", "Without a U, the gap in r²SCAN of a compound with moments on an open d shell can be several times too narrow."]}}